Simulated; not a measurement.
{"formula": "Na2Nb4O11", "space_group": "R-3c", "property": "effective masses", "method": {"name": "r²SCAN without spin–orbit coupling or phonons, as the bare bands' conductivity masses, averaged over each edge's carriers at 300 K", "program": "The DFT code and BoltzTraP2 26.3.1", "known_error": "In our tests against HSE06 with spin–orbit coupling, r²SCAN's mean masses were 8% off for the electrons of 12 semiconductors and 13% off for the holes of nine, which were mostly too light."}, "notes": ["A carrier's mass is the harmonic mean over directions.", "The distance to the next band is the least at one k-point, among the states within 0.1 eV of the edge.", "Coordinates of k are in the reciprocal axes of the conventional cell.", "The remaining notes are on the crystal's structure and ground state.", "A measured crystal that otherwise matches it is reported with a distortion to a lower symmetry, which the calculated one lacks.", "In a wide-gap oxide of Ti, V, Nb, Ta, Mo or W, the gap in r²SCAN is typically 0 to 15% below the measured edge of absorption, by our tests."], "structure": {"cell": {"a": 6.223, "c": 36.676}, "sites": [["Na", "12c", 0, 0, 0.1652], ["Nb", "6b", 0, 0, 0], ["Nb", "18e", 0.3624, 0, 0.25], ["O", "12c", 0, 0, 0.0941], ["O", "18e", 0.7536, 0, 0.25], ["O", "36f", 0.0329, 0.2774, 0.5307]], "relaxed_in": "r²SCAN", "starting_structure": "a calculated one from the Materials Project"}, "values": {"electron_mass_mₑ": 2.0, "electron_masses_by_direction_mₑ": {"in the ab plane": 2.4, "along c": 1.6}, "electron_density_of_states_mass_mₑ": 6.5, "effective_density_of_conduction_states_at_300_K_per_cm3": 4.1e+20, "conduction_bottom_at": "zone-boundary point k = (0, 0.5, 1)", "distance_to_the_next_conduction_band_eV": 0.0, "hole_mass_mₑ": 2.7, "hole_masses_by_direction_mₑ": {"in the ab plane": 2.0, "along c": 8.5}, "hole_density_of_states_mass_mₑ": 4.5, "effective_density_of_valence_states_at_300_K_per_cm3": 2.4e+20, "valence_top_at": "Γ", "distance_to_the_next_valence_band_eV": 0.0}, "ground_state": {"method": "r²SCAN", "program": "dft", "energy_above_hull_meV_per_atom": 8, "magnetic_order": "none"}, "notes_on_the_results": {"notes": ["Two bands meet at the valence top, to within 5 meV."]}, "run_times": {"this_property": ["r²SCAN single point with band energies, 5 runs (34 atoms, 32 k-points): from 17 s (bands at 28 k-points) to 65 s (bands at 320 k-points) on 16 vCPUs (AMD EPYC), summing to 2.9 min.", "BoltzTraP2, band interpolation and Boltzmann transport (34 atoms, 14 bands, 237 irreducible k-points): 6 s on 4 vCPUs (AMD EPYC).", "Together these used 46 vCPU-minutes."]}}